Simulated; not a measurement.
{"series": "O₂ molecules in amorphous In–Ga–Zn oxide (In:Ga:Zn = 3:2:1)", "what_changes": "the site", "about": "These values are gathered from the members' own records, and the series may have further members that aren't given here. A pair of members is compared in the methods that have both. The methods disagree on it if two put it in opposite orders, each by more than any stated margin, and it's otherwise too close to tell if one is within that margin. Signs are counted likewise. A percentage is null where the mean size is within the margin. Agreement between methods doesn't show that they're right.", "quantities": [{"quantity": "the barrier of the lowest hop found at charge 0 (O₂ moves to another place), in eV", "methods_and_checks": ["Plane-wave PAW DFT in our DFT code, in periodic amorphous cells of about 72 metal atoms that a learned potential quenched and r²SCAN relaxed. r²SCAN found the structures, and the hybrids are single points there. DD-PBE0 has 1/ε∞ of exact exchange, and HISS is a double range-separated hybrid. Each site is an O that was chosen beside its cell's widest void. \"HSE06, relaxed\" is no single point, but has each structure converged again in HSE06. At each charge DFT relaxed starting structures about the site. Where a first round of those gave a form of the wanted sort, with an even number of electrons, a learned potential proposed more. The lowest form of that sort was taken, which needn't be the lowest in the cell. Where hops were searched, it then settled, step by step, into any lower minimum that it reaches with its charge kept, either over less than 0.2 eV or, if that minimum is no hop away, by a way no higher than its lowest hop. The film wasn't annealed about it. The two added O stay bonded: as a molecule at 0, a superoxide at −1 and a peroxide at −2. Unlike other even forms, the molecule was relaxed with spin, as a triplet, and has to keep at least 1.4 of its spin of 2 on its own atoms. Two separate added O may lie lower, and so may the charge −4, as two oxide ions. The first starts lay within about 3.5 Å of the chosen O, and were followed wherever they relaxed to. No dispersion correction was added, which would lower a molecule's energy in the film. Its turning and rattling are treated as harmonic vibrations, which is crude in a wide void. A hop moves the defect by over 1.5 Å, or changes which anions are bonded to each other. It keeps its charge all the way, and in r²SCAN has a barrier back of at least 0.15 eV. Ways on which the charge leaves for a band weren't aimed at, and don't count. A hop may only cross the void that it's in, and leaving that can take several times as much, so the lowest doesn't show how mobile it is. It starts beside its cell's widest void, so the barriers to leaving that are probably higher than those between narrower places. Only the triplet's moves to other voids were aimed at, and at most sites only to those in which the molecule has at least 1.6 of its spin. That shuts out narrow voids, and any where it shares its spin with the film's O. A way counts if it keeps 1.4 at every minimum, though it may have less at a saddle. Splitting, or bonding to the film's O as a singlet, may be easier. A hop's barrier is r²SCAN's highest saddle over the start, with no zero-point energy or correction for images. Where it has several, those within 0.1 eV of that one were tested too, and some lower ones, as where its prefactor is large. Its rate adds the waiting time over any of them that lengthens the wait by a quarter or more in some method. An untested one may still be the slowest. A rate is along that one way, and counts no time in any minimum but the start. A hop's end may fall further. A single hop may be undone, so these aren't the activation energies of diffusion. A hop is a site's lowest of its sort in r²SCAN, even where the defect would sooner ionise. A site has no value where none of that sort was converged, and may have none where its search suggests a lower one, so those that have one needn't be typical. Nor has it one in a method in which the hop is shallow, with a filled level at its start or a counted saddle over the conduction edge or within 0.3 eV of it. Of a site's hops that end with the same sort of bonds among anions, only the lowest counts, and none does where a lower way was left unjoined. At 14 sites of seven such defects in two compositions, r²SCAN's search was repeated with about twice the starts and paths. Two, of F and Cl in an O's place, found lower starts and hadn't ended. Of the others' 14 lowest barriers, eight stayed within 0.05 eV, and six fell, by 3 to 23%, so a lower hop is often missed. Converged again in cells four times as large, in r²SCAN at the lower cutoff, 13 barriers moved by 0.06 eV (root mean square; 4% of their mean), and one of them by about 20%. Another, which moves 26 atoms, didn't converge there. At the same structures, 94 r²SCAN barriers, none of them O₂'s, differed in VASP by 0.05 eV (root mean square; 4% of their mean), and the oxide ion's by 9%. Against the RPA at the same structures, 131 barriers of F, Cl, N₂ and the oxide ion differed by 8% in r²SCAN, 4% in HSE06, 5% in DD-PBE0 and 14% in HISS (root mean squares, over their mean of 1.3 eV). These defects' prefactors weren't tested, and nor was the harmonic approximation. We know of no measured barrier or rate that is surely this defect's, so these values are unchecked."], "members": [{"member": "cell 1, site 126", "note": "With electrons at the conduction edge, in some method it may sooner change its charge.", "r²SCAN": 1.95, "HSE06": 2.13, "DD-PBE0": 2.15, "HISS": 2.37, "HSE06, relaxed": 2.13}, {"member": "cell 2, site 89", "note": "With electrons at the conduction edge, in some method it may sooner change its charge.", "r²SCAN": 2.02, "HSE06": 2.13, "DD-PBE0": 2.1, "HISS": 2.09, "HSE06, relaxed": 2.12}, {"member": "cell 3, site 88", "note": "With electrons at the conduction edge, in some method it may sooner change its charge.", "r²SCAN": 0.37, "HSE06": 0.35, "DD-PBE0": 0.35, "HISS": 0.37}, {"member": "cell 4, site 107", "note": "With electrons at the conduction edge, in some method it may sooner change its charge.", "r²SCAN": 1.72, "HSE06": 1.7, "DD-PBE0": 1.68, "HISS": 1.6, "HSE06, relaxed": 1.7}, {"member": "cell 5, site 151", "note": "With electrons at the conduction edge, in some method it may sooner change its charge.", "r²SCAN": 1.65, "HSE06": 1.64, "DD-PBE0": 1.62, "HISS": 1.54, "HSE06, relaxed": 1.64}, {"member": "cell 6, site 107", "note": "With electrons at the conduction edge, in some method it may sooner change its charge.", "r²SCAN": 1.98, "HSE06": 2.31, "DD-PBE0": 2.35, "HISS": 2.62, "HSE06, relaxed": 2.29}, {"member": "cell 8, site 127", "note": "With electrons at the conduction edge, in some method it may sooner change its charge.", "r²SCAN": 1.59, "HSE06": 1.65, "DD-PBE0": 1.66, "HISS": 1.67, "HSE06, relaxed": 1.6}], "agreement": {"margin": 0.05, "all methods": {"on_each_member's_sign": {"agree": 7, "disagree": 0}, "on_each_pair's_order": {"agree": 16, "disagree": 3, "too_close_to_tell": 2}}, "HSE06 against r²SCAN": {"on_each_member's_sign": {"agree": 7, "disagree": 0}, "on_each_pair's_order": {"agree": 16, "disagree": 0, "too_close_to_tell": 5}, "mean_difference": 0.09, "mean_absolute_difference_as_percent_of_the_mean_size": 6.5, "mean_absolute_difference_in_changes_between_members_as_percent_of_their_mean_size": 26.0}, "DD-PBE0 against r²SCAN": {"on_each_member's_sign": {"agree": 7, "disagree": 0}, "on_each_pair's_order": {"agree": 16, "disagree": 0, "too_close_to_tell": 5}, "mean_difference": 0.09, "mean_absolute_difference_as_percent_of_the_mean_size": 7.2, "mean_absolute_difference_in_changes_between_members_as_percent_of_their_mean_size": 29.7}, "HISS against r²SCAN": {"on_each_member's_sign": {"agree": 7, "disagree": 0}, "on_each_pair's_order": {"agree": 16, "disagree": 3, "too_close_to_tell": 2}, "mean_difference": 0.14, "mean_absolute_difference_as_percent_of_the_mean_size": 12.8, "mean_absolute_difference_in_changes_between_members_as_percent_of_their_mean_size": 56.7}, "HSE06, relaxed against r²SCAN": {"on_each_member's_sign": {"agree": 6, "disagree": 0}, "on_each_pair's_order": {"agree": 11, "disagree": 0, "too_close_to_tell": 4}, "mean_difference": 0.095, "mean_absolute_difference_as_percent_of_the_mean_size": 5.8, "mean_absolute_difference_in_changes_between_members_as_percent_of_their_mean_size": 68.5}}}, {"quantity": "the level (0/−2) from the conduction edge, in eV", "methods_and_checks": ["Plane-wave PAW DFT in our DFT code, in periodic amorphous cells of about 72 metal atoms that a learned potential quenched and r²SCAN relaxed. r²SCAN found the structures, and the hybrids are single points there. DD-PBE0 has 1/ε∞ of exact exchange, and HISS is a double range-separated hybrid. Each site is an O that was chosen beside its cell's widest void. \"HSE06, relaxed\" is no single point, but has each structure converged again in HSE06. At each charge DFT relaxed starting structures about the site. Where a first round of those gave a form of the wanted sort, with an even number of electrons, a learned potential proposed more. The lowest form of that sort was taken, which needn't be the lowest in the cell. Where hops were searched, it then settled, step by step, into any lower minimum that it reaches with its charge kept, either over less than 0.2 eV or, if that minimum is no hop away, by a way no higher than its lowest hop. The film wasn't annealed about it. The two added O stay bonded: as a molecule at 0, a superoxide at −1 and a peroxide at −2. Unlike other even forms, the molecule was relaxed with spin, as a triplet, and has to keep at least 1.4 of its spin of 2 on its own atoms. Two separate added O may lie lower, and so may the charge −4, as two oxide ions. The first starts lay within about 3.5 Å of the chosen O, and were followed wherever they relaxed to. No dispersion correction was added, which would lower a molecule's energy in the film. Its turning and rattling are treated as harmonic vibrations, which is crude in a wide void. A formation energy has the Fermi level at the same method's conduction edge, counts O from ½O₂ at rest, and has Kumagai and Oba's correction for a charge's images. A level (q/q′) is the Fermi level at which those charges' lowest forms tie. Unless they say otherwise, levels are counted from the same method's conduction edge in the perfect cell, with its atoms at rest, so a positive one is in the band. The valence edge is that cell's highest filled level, and a level under it means that the holes would rather be in the band. Two charges' forms may lie at different places, and what is calculated from both then includes the energy of that move. A site that has no such form, as one that traps nothing, has no value. At 30 sites of ten such defects in three compositions, r²SCAN's search was repeated with up to twice the starts and other random shakes. Of their 55 forms, 51 kept their energy within 0.05 eV. The other four differed by 0.3 to 0.5 eV (20 to 35% of r²SCAN's mean gap), two each way, so a search can miss a lower form. In cells four times as large, relaxed again in r²SCAN at the lower cutoff and with no new search, 55 formation energies moved by 0.13 eV, and 39 levels by 0.12 (root mean squares; both about 9% of that gap). Those of charged added O, of two holes and of two trapped electrons moved by up to 0.5. At the same structures, 16 r²SCAN levels differed in VASP by 0.04 eV, and 47 formation energies by 0.08 (root mean squares; 3 and 6% of that gap). From each method's conduction edge, 27 two-electron levels of added O, and of N, F or Cl in an O's place, lay on average 0.60 eV higher in r²SCAN than in the RPA with G₀W₀'s edge, and 0.42 higher in HSE06 (20 and 14% of G₀W₀'s gap). DD-PBE0's and HISS's differed from the RPA's by 2 and 4% of it (root mean squares). No energy or level of this defect in an amorphous film was compared with a measurement, so those and their trends with composition are unchecked. We found no sound measured energy of a peroxide of In, Ga or Zn. In crystals, the enthalpies of making Li₂O₂, SrO₂ and BaO₂ from their metals' oxides and O₂ were compared with measured ones, at 298 K and with r²SCAN's harmonic modes. HSE06's were too high by 0.29 eV for each added O (a root mean square; 49% of their size), which misses our bar of 0.2 eV, DD-PBE0's by 49%, HISS's by 41% and r²SCAN's by 27%. HSE06's changes between metals were off by 17% of the measured changes, within our bar of 50%. HSE06's gap of amorphous InGaZnO₄ is 21% under measured ones, and DD-PBE0's and HISS's are 8 to 9% over."], "members": [{"member": "cell 1, site 126", "r²SCAN": -0.27, "HSE06": -0.47, "DD-PBE0": -0.84, "HISS": -0.91, "HSE06, relaxed": -0.51}, {"member": "cell 2, site 89", "note": "Its charges' forms lie 3.5 Å apart.", "r²SCAN": 0.02, "HSE06": -0.03, "DD-PBE0": -0.4, "HISS": -0.41, "HSE06, relaxed": -0.07}, {"member": "cell 3, site 88", "note": "Its charges' forms lie 5.1 Å apart.", "r²SCAN": -0.33, "HSE06": -0.54, "DD-PBE0": -0.92, "HISS": -1.05, "HSE06, relaxed": -0.59}, {"member": "cell 4, site 107", "r²SCAN": -0.32, "HSE06": -0.57, "DD-PBE0": -0.95, "HISS": -1.1, "HSE06, relaxed": -0.63}, {"member": "cell 5, site 151", "note": "Its charges' forms lie 6.5 Å apart.", "r²SCAN": -0.5, "HSE06": -0.79, "DD-PBE0": -1.17, "HISS": -1.38, "HSE06, relaxed": -0.82}, {"member": "cell 6, site 107", "r²SCAN": -0.1, "HSE06": -0.26, "DD-PBE0": -0.63, "HISS": -0.66, "HSE06, relaxed": -0.34}, {"member": "cell 7, site 144", "r²SCAN": -0.58, "HSE06": -0.77, "DD-PBE0": -1.14, "HISS": -1.25}, {"member": "cell 8, site 127", "r²SCAN": -0.38, "HSE06": -0.51, "DD-PBE0": -0.87, "HISS": -0.88, "HSE06, relaxed": -0.55}], "agreement": {"margin": 0.05, "all methods": {"on_each_member's_sign": {"agree": 7, "disagree": 0, "too_close_to_tell": 1}, "on_each_pair's_order": {"agree": 22, "disagree": 2, "too_close_to_tell": 4}}, "HSE06 against r²SCAN": {"on_each_member's_sign": {"agree": 7, "disagree": 0, "too_close_to_tell": 1}, "on_each_pair's_order": {"agree": 22, "disagree": 1, "too_close_to_tell": 5}, "mean_difference": -0.185, "mean_absolute_difference_as_percent_of_the_mean_size": 59.2, "mean_absolute_difference_in_changes_between_members_as_percent_of_their_mean_size": 37.3}, "DD-PBE0 against r²SCAN": {"on_each_member's_sign": {"agree": 7, "disagree": 0, "too_close_to_tell": 1}, "on_each_pair's_order": {"agree": 22, "disagree": 1, "too_close_to_tell": 5}, "mean_difference": -0.557, "mean_absolute_difference_as_percent_of_the_mean_size": 178.4, "mean_absolute_difference_in_changes_between_members_as_percent_of_their_mean_size": 40.4}, "HISS against r²SCAN": {"on_each_member's_sign": {"agree": 7, "disagree": 0, "too_close_to_tell": 1}, "on_each_pair's_order": {"agree": 22, "disagree": 2, "too_close_to_tell": 4}, "mean_difference": -0.647, "mean_absolute_difference_as_percent_of_the_mean_size": 207.2, "mean_absolute_difference_in_changes_between_members_as_percent_of_their_mean_size": 77.4}, "HSE06, relaxed against r²SCAN": {"on_each_member's_sign": {"agree": 6, "disagree": 0, "too_close_to_tell": 1}, "on_each_pair's_order": {"agree": 16, "disagree": 1, "too_close_to_tell": 4}, "mean_difference": -0.233, "mean_absolute_difference_as_percent_of_the_mean_size": 84.9, "mean_absolute_difference_in_changes_between_members_as_percent_of_their_mean_size": 45.4}}}, {"quantity": "the level (0/−1) from the conduction edge, in eV", "methods_and_checks": ["Plane-wave PAW DFT in our DFT code, in periodic amorphous cells of about 72 metal atoms that a learned potential quenched and r²SCAN relaxed. r²SCAN found the structures, and the hybrids are single points there. DD-PBE0 has 1/ε∞ of exact exchange, and HISS is a double range-separated hybrid. Each site is an O that was chosen beside its cell's widest void. \"HSE06, relaxed\" is no single point, but has each structure converged again in HSE06. At each charge DFT relaxed starting structures about the site. Where a first round of those gave a form of the wanted sort, with an even number of electrons, a learned potential proposed more. The lowest form of that sort was taken, which needn't be the lowest in the cell. Where hops were searched, it then settled, step by step, into any lower minimum that it reaches with its charge kept, either over less than 0.2 eV or, if that minimum is no hop away, by a way no higher than its lowest hop. The film wasn't annealed about it. The two added O stay bonded: as a molecule at 0, a superoxide at −1 and a peroxide at −2. Unlike other even forms, the molecule was relaxed with spin, as a triplet, and has to keep at least 1.4 of its spin of 2 on its own atoms. Two separate added O may lie lower, and so may the charge −4, as two oxide ions. The first starts lay within about 3.5 Å of the chosen O, and were followed wherever they relaxed to. No dispersion correction was added, which would lower a molecule's energy in the film. Its turning and rattling are treated as harmonic vibrations, which is crude in a wide void. A formation energy has the Fermi level at the same method's conduction edge, counts O from ½O₂ at rest, and has Kumagai and Oba's correction for a charge's images. A level (q/q′) is the Fermi level at which those charges' lowest forms tie. Unless they say otherwise, levels are counted from the same method's conduction edge in the perfect cell, with its atoms at rest, so a positive one is in the band. The valence edge is that cell's highest filled level, and a level under it means that the holes would rather be in the band. Two charges' forms may lie at different places, and what is calculated from both then includes the energy of that move. A site that has no such form, as one that traps nothing, has no value. At 30 sites of ten such defects in three compositions, r²SCAN's search was repeated with up to twice the starts and other random shakes. Of their 55 forms, 51 kept their energy within 0.05 eV. The other four differed by 0.3 to 0.5 eV (20 to 35% of r²SCAN's mean gap), two each way, so a search can miss a lower form. In cells four times as large, relaxed again in r²SCAN at the lower cutoff and with no new search, 55 formation energies moved by 0.13 eV, and 39 levels by 0.12 (root mean squares; both about 9% of that gap). Those of charged added O, of two holes and of two trapped electrons moved by up to 0.5. At the same structures, 16 r²SCAN levels differed in VASP by 0.04 eV, and 47 formation energies by 0.08 (root mean squares; 3 and 6% of that gap). From each method's conduction edge, 27 two-electron levels of added O, and of N, F or Cl in an O's place, lay on average 0.60 eV higher in r²SCAN than in the RPA with G₀W₀'s edge, and 0.42 higher in HSE06 (20 and 14% of G₀W₀'s gap). DD-PBE0's and HISS's differed from the RPA's by 2 and 4% of it (root mean squares). No energy or level of this defect in an amorphous film was compared with a measurement, so those and their trends with composition are unchecked. We found no sound measured energy of a peroxide of In, Ga or Zn. In crystals, the enthalpies of making Li₂O₂, SrO₂ and BaO₂ from their metals' oxides and O₂ were compared with measured ones, at 298 K and with r²SCAN's harmonic modes. HSE06's were too high by 0.29 eV for each added O (a root mean square; 49% of their size), which misses our bar of 0.2 eV, DD-PBE0's by 49%, HISS's by 41% and r²SCAN's by 27%. HSE06's changes between metals were off by 17% of the measured changes, within our bar of 50%. HSE06's gap of amorphous InGaZnO₄ is 21% under measured ones, and DD-PBE0's and HISS's are 8 to 9% over."], "members": [{"member": "cell 1, site 126", "r²SCAN": -0.45, "HSE06": -0.64, "DD-PBE0": -1.01, "HISS": -1.06, "HSE06, relaxed": -0.71}, {"member": "cell 2, site 89", "r²SCAN": 0.3, "HSE06": 0.22, "DD-PBE0": -0.15, "HISS": -0.22, "HSE06, relaxed": 0.19}, {"member": "cell 3, site 88", "r²SCAN": -0.31, "HSE06": -0.57, "DD-PBE0": -0.96, "HISS": -1.13, "HSE06, relaxed": -0.61}, {"member": "cell 4, site 107", "r²SCAN": -0.66, "HSE06": -1.01, "DD-PBE0": -1.39, "HISS": -1.61, "HSE06, relaxed": -1.06}, {"member": "cell 5, site 151", "note": "Its charges' forms lie 6.7 Å apart.", "r²SCAN": -0.58, "HSE06": -0.92, "DD-PBE0": -1.31, "HISS": -1.57, "HSE06, relaxed": -0.95}, {"member": "cell 6, site 107", "r²SCAN": -0.38, "HSE06": -0.59, "DD-PBE0": -0.96, "HISS": -1.03, "HSE06, relaxed": -0.65}, {"member": "cell 7, site 144", "r²SCAN": -0.91, "HSE06": -1.11, "DD-PBE0": -1.48, "HISS": -1.59}, {"member": "cell 8, site 127", "r²SCAN": -0.49, "HSE06": -0.61, "DD-PBE0": -0.96, "HISS": -0.91, "HSE06, relaxed": -0.66}], "agreement": {"margin": 0.05, "all methods": {"on_each_member's_sign": {"agree": 7, "disagree": 1}, "on_each_pair's_order": {"agree": 19, "disagree": 4, "too_close_to_tell": 5}}, "HSE06 against r²SCAN": {"on_each_member's_sign": {"agree": 8, "disagree": 0}, "on_each_pair's_order": {"agree": 23, "disagree": 0, "too_close_to_tell": 5}, "mean_difference": -0.219, "mean_absolute_difference_as_percent_of_the_mean_size": 42.9, "mean_absolute_difference_in_changes_between_members_as_percent_of_their_mean_size": 29.6}, "DD-PBE0 against r²SCAN": {"on_each_member's_sign": {"agree": 7, "disagree": 1}, "on_each_pair's_order": {"agree": 22, "disagree": 0, "too_close_to_tell": 6}, "mean_difference": -0.593, "mean_absolute_difference_as_percent_of_the_mean_size": 116.2, "mean_absolute_difference_in_changes_between_members_as_percent_of_their_mean_size": 32.6}, "HISS against r²SCAN": {"on_each_member's_sign": {"agree": 7, "disagree": 1}, "on_each_pair's_order": {"agree": 19, "disagree": 4, "too_close_to_tell": 5}, "mean_difference": -0.705, "mean_absolute_difference_as_percent_of_the_mean_size": 138.2, "mean_absolute_difference_in_changes_between_members_as_percent_of_their_mean_size": 62.6}, "HSE06, relaxed against r²SCAN": {"on_each_member's_sign": {"agree": 7, "disagree": 0}, "on_each_pair's_order": {"agree": 17, "disagree": 0, "too_close_to_tell": 4}, "mean_difference": -0.269, "mean_absolute_difference_as_percent_of_the_mean_size": 59.3, "mean_absolute_difference_in_changes_between_members_as_percent_of_their_mean_size": 37.1}}}, {"quantity": "the level (−1/−2) from the conduction edge, in eV", "methods_and_checks": ["Plane-wave PAW DFT in our DFT code, in periodic amorphous cells of about 72 metal atoms that a learned potential quenched and r²SCAN relaxed. r²SCAN found the structures, and the hybrids are single points there. DD-PBE0 has 1/ε∞ of exact exchange, and HISS is a double range-separated hybrid. Each site is an O that was chosen beside its cell's widest void. \"HSE06, relaxed\" is no single point, but has each structure converged again in HSE06. At each charge DFT relaxed starting structures about the site. Where a first round of those gave a form of the wanted sort, with an even number of electrons, a learned potential proposed more. The lowest form of that sort was taken, which needn't be the lowest in the cell. Where hops were searched, it then settled, step by step, into any lower minimum that it reaches with its charge kept, either over less than 0.2 eV or, if that minimum is no hop away, by a way no higher than its lowest hop. The film wasn't annealed about it. The two added O stay bonded: as a molecule at 0, a superoxide at −1 and a peroxide at −2. Unlike other even forms, the molecule was relaxed with spin, as a triplet, and has to keep at least 1.4 of its spin of 2 on its own atoms. Two separate added O may lie lower, and so may the charge −4, as two oxide ions. The first starts lay within about 3.5 Å of the chosen O, and were followed wherever they relaxed to. No dispersion correction was added, which would lower a molecule's energy in the film. Its turning and rattling are treated as harmonic vibrations, which is crude in a wide void. A formation energy has the Fermi level at the same method's conduction edge, counts O from ½O₂ at rest, and has Kumagai and Oba's correction for a charge's images. A level (q/q′) is the Fermi level at which those charges' lowest forms tie. Unless they say otherwise, levels are counted from the same method's conduction edge in the perfect cell, with its atoms at rest, so a positive one is in the band. The valence edge is that cell's highest filled level, and a level under it means that the holes would rather be in the band. Two charges' forms may lie at different places, and what is calculated from both then includes the energy of that move. A site that has no such form, as one that traps nothing, has no value. At 30 sites of ten such defects in three compositions, r²SCAN's search was repeated with up to twice the starts and other random shakes. Of their 55 forms, 51 kept their energy within 0.05 eV. The other four differed by 0.3 to 0.5 eV (20 to 35% of r²SCAN's mean gap), two each way, so a search can miss a lower form. In cells four times as large, relaxed again in r²SCAN at the lower cutoff and with no new search, 55 formation energies moved by 0.13 eV, and 39 levels by 0.12 (root mean squares; both about 9% of that gap). Those of charged added O, of two holes and of two trapped electrons moved by up to 0.5. At the same structures, 16 r²SCAN levels differed in VASP by 0.04 eV, and 47 formation energies by 0.08 (root mean squares; 3 and 6% of that gap). From each method's conduction edge, 27 two-electron levels of added O, and of N, F or Cl in an O's place, lay on average 0.60 eV higher in r²SCAN than in the RPA with G₀W₀'s edge, and 0.42 higher in HSE06 (20 and 14% of G₀W₀'s gap). DD-PBE0's and HISS's differed from the RPA's by 2 and 4% of it (root mean squares). No energy or level of this defect in an amorphous film was compared with a measurement, so those and their trends with composition are unchecked. We found no sound measured energy of a peroxide of In, Ga or Zn. In crystals, the enthalpies of making Li₂O₂, SrO₂ and BaO₂ from their metals' oxides and O₂ were compared with measured ones, at 298 K and with r²SCAN's harmonic modes. HSE06's were too high by 0.29 eV for each added O (a root mean square; 49% of their size), which misses our bar of 0.2 eV, DD-PBE0's by 49%, HISS's by 41% and r²SCAN's by 27%. HSE06's changes between metals were off by 17% of the measured changes, within our bar of 50%. HSE06's gap of amorphous InGaZnO₄ is 21% under measured ones, and DD-PBE0's and HISS's are 8 to 9% over."], "members": [{"member": "cell 1, site 126", "r²SCAN": -0.08, "HSE06": -0.29, "DD-PBE0": -0.66, "HISS": -0.77, "HSE06, relaxed": -0.32}, {"member": "cell 2, site 89", "note": "Its charges' forms lie 4.1 Å apart.", "r²SCAN": -0.25, "HSE06": -0.29, "DD-PBE0": -0.66, "HISS": -0.6, "HSE06, relaxed": -0.32}, {"member": "cell 3, site 88", "note": "Its charges' forms lie 4.8 Å apart.", "r²SCAN": -0.35, "HSE06": -0.51, "DD-PBE0": -0.88, "HISS": -0.96, "HSE06, relaxed": -0.56}, {"member": "cell 4, site 107", "r²SCAN": 0.02, "HSE06": -0.14, "DD-PBE0": -0.51, "HISS": -0.58, "HSE06, relaxed": -0.21}, {"member": "cell 5, site 151", "r²SCAN": -0.43, "HSE06": -0.66, "DD-PBE0": -1.03, "HISS": -1.19, "HSE06, relaxed": -0.68}, {"member": "cell 6, site 107", "r²SCAN": 0.18, "HSE06": 0.06, "DD-PBE0": -0.29, "HISS": -0.28, "HSE06, relaxed": -0.03}, {"member": "cell 7, site 144", "r²SCAN": -0.25, "HSE06": -0.44, "DD-PBE0": -0.81, "HISS": -0.91, "HSE06, relaxed": -0.48}, {"member": "cell 8, site 127", "r²SCAN": -0.27, "HSE06": -0.42, "DD-PBE0": -0.79, "HISS": -0.86, "HSE06, relaxed": -0.44}], "agreement": {"margin": 0.05, "all methods": {"on_each_member's_sign": {"agree": 6, "disagree": 1, "too_close_to_tell": 1}, "on_each_pair's_order": {"agree": 22, "disagree": 1, "too_close_to_tell": 5}}, "HSE06 against r²SCAN": {"on_each_member's_sign": {"agree": 7, "disagree": 0, "too_close_to_tell": 1}, "on_each_pair's_order": {"agree": 24, "disagree": 0, "too_close_to_tell": 4}, "mean_difference": -0.158, "mean_absolute_difference_as_percent_of_the_mean_size": 68.9, "mean_absolute_difference_in_changes_between_members_as_percent_of_their_mean_size": 28.4}, "DD-PBE0 against r²SCAN": {"on_each_member's_sign": {"agree": 6, "disagree": 1, "too_close_to_tell": 1}, "on_each_pair's_order": {"agree": 24, "disagree": 0, "too_close_to_tell": 4}, "mean_difference": -0.525, "mean_absolute_difference_as_percent_of_the_mean_size": 229.5, "mean_absolute_difference_in_changes_between_members_as_percent_of_their_mean_size": 29.9}, "HISS against r²SCAN": {"on_each_member's_sign": {"agree": 6, "disagree": 1, "too_close_to_tell": 1}, "on_each_pair's_order": {"agree": 22, "disagree": 1, "too_close_to_tell": 5}, "mean_difference": -0.59, "mean_absolute_difference_as_percent_of_the_mean_size": 257.9, "mean_absolute_difference_in_changes_between_members_as_percent_of_their_mean_size": 63.4}, "HSE06, relaxed against r²SCAN": {"on_each_member's_sign": {"agree": 6, "disagree": 0, "too_close_to_tell": 2}, "on_each_pair's_order": {"agree": 24, "disagree": 0, "too_close_to_tell": 4}, "mean_difference": -0.201, "mean_absolute_difference_as_percent_of_the_mean_size": 88.0, "mean_absolute_difference_in_changes_between_members_as_percent_of_their_mean_size": 25.3}}}, {"quantity": "the correlation energy U, which is the second electron's level less the first's, in eV", "methods_and_checks": ["Plane-wave PAW DFT in our DFT code, in periodic amorphous cells of about 72 metal atoms that a learned potential quenched and r²SCAN relaxed. r²SCAN found the structures, and the hybrids are single points there. DD-PBE0 has 1/ε∞ of exact exchange, and HISS is a double range-separated hybrid. Each site is an O that was chosen beside its cell's widest void. \"HSE06, relaxed\" is no single point, but has each structure converged again in HSE06. At each charge DFT relaxed starting structures about the site. Where a first round of those gave a form of the wanted sort, with an even number of electrons, a learned potential proposed more. The lowest form of that sort was taken, which needn't be the lowest in the cell. Where hops were searched, it then settled, step by step, into any lower minimum that it reaches with its charge kept, either over less than 0.2 eV or, if that minimum is no hop away, by a way no higher than its lowest hop. The film wasn't annealed about it. The two added O stay bonded: as a molecule at 0, a superoxide at −1 and a peroxide at −2. Unlike other even forms, the molecule was relaxed with spin, as a triplet, and has to keep at least 1.4 of its spin of 2 on its own atoms. Two separate added O may lie lower, and so may the charge −4, as two oxide ions. The first starts lay within about 3.5 Å of the chosen O, and were followed wherever they relaxed to. No dispersion correction was added, which would lower a molecule's energy in the film. Its turning and rattling are treated as harmonic vibrations, which is crude in a wide void. A formation energy has the Fermi level at the same method's conduction edge, counts O from ½O₂ at rest, and has Kumagai and Oba's correction for a charge's images. A level (q/q′) is the Fermi level at which those charges' lowest forms tie. Unless they say otherwise, levels are counted from the same method's conduction edge in the perfect cell, with its atoms at rest, so a positive one is in the band. The valence edge is that cell's highest filled level, and a level under it means that the holes would rather be in the band. Two charges' forms may lie at different places, and what is calculated from both then includes the energy of that move. A site that has no such form, as one that traps nothing, has no value. At 30 sites of ten such defects in three compositions, r²SCAN's search was repeated with up to twice the starts and other random shakes. Of their 55 forms, 51 kept their energy within 0.05 eV. The other four differed by 0.3 to 0.5 eV (20 to 35% of r²SCAN's mean gap), two each way, so a search can miss a lower form. In cells four times as large, relaxed again in r²SCAN at the lower cutoff and with no new search, 55 formation energies moved by 0.13 eV, and 39 levels by 0.12 (root mean squares; both about 9% of that gap). Those of charged added O, of two holes and of two trapped electrons moved by up to 0.5. At the same structures, 16 r²SCAN levels differed in VASP by 0.04 eV, and 47 formation energies by 0.08 (root mean squares; 3 and 6% of that gap). From each method's conduction edge, 27 two-electron levels of added O, and of N, F or Cl in an O's place, lay on average 0.60 eV higher in r²SCAN than in the RPA with G₀W₀'s edge, and 0.42 higher in HSE06 (20 and 14% of G₀W₀'s gap). DD-PBE0's and HISS's differed from the RPA's by 2 and 4% of it (root mean squares). No energy or level of this defect in an amorphous film was compared with a measurement, so those and their trends with composition are unchecked. We found no sound measured energy of a peroxide of In, Ga or Zn. In crystals, the enthalpies of making Li₂O₂, SrO₂ and BaO₂ from their metals' oxides and O₂ were compared with measured ones, at 298 K and with r²SCAN's harmonic modes. HSE06's were too high by 0.29 eV for each added O (a root mean square; 49% of their size), which misses our bar of 0.2 eV, DD-PBE0's by 49%, HISS's by 41% and r²SCAN's by 27%. HSE06's changes between metals were off by 17% of the measured changes, within our bar of 50%. HSE06's gap of amorphous InGaZnO₄ is 21% under measured ones, and DD-PBE0's and HISS's are 8 to 9% over."], "members": [{"member": "cell 1, site 126", "r²SCAN": 0.37, "HSE06": 0.35, "DD-PBE0": 0.35, "HISS": 0.3, "HSE06, relaxed": 0.39}, {"member": "cell 2, site 89", "note": "Its charges' forms lie up to 4.1 Å apart.", "r²SCAN": -0.55, "HSE06": -0.52, "DD-PBE0": -0.51, "HISS": -0.37, "HSE06, relaxed": -0.51}, {"member": "cell 3, site 88", "note": "Its charges' forms lie up to 5.1 Å apart.", "r²SCAN": -0.04, "HSE06": 0.07, "DD-PBE0": 0.08, "HISS": 0.17, "HSE06, relaxed": 0.05}, {"member": "cell 4, site 107", "r²SCAN": 0.67, "HSE06": 0.87, "DD-PBE0": 0.89, "HISS": 1.03, "HSE06, relaxed": 0.85}, {"member": "cell 5, site 151", "note": "Its charges' forms lie up to 6.7 Å apart.", "r²SCAN": 0.16, "HSE06": 0.26, "DD-PBE0": 0.28, "HISS": 0.37, "HSE06, relaxed": 0.27}, {"member": "cell 6, site 107", "r²SCAN": 0.56, "HSE06": 0.66, "DD-PBE0": 0.67, "HISS": 0.75, "HSE06, relaxed": 0.62}, {"member": "cell 7, site 144", "r²SCAN": 0.65, "HSE06": 0.67, "DD-PBE0": 0.67, "HISS": 0.68}, {"member": "cell 8, site 127", "r²SCAN": 0.23, "HSE06": 0.18, "DD-PBE0": 0.17, "HISS": 0.05, "HSE06, relaxed": 0.22}], "agreement": {"margin": 0.05, "all methods": {"on_each_member's_sign": {"agree": 6, "disagree": 0, "too_close_to_tell": 2}, "on_each_pair's_order": {"agree": 23, "disagree": 4, "too_close_to_tell": 1}}, "HSE06 against r²SCAN": {"on_each_member's_sign": {"agree": 7, "disagree": 0, "too_close_to_tell": 1}, "on_each_pair's_order": {"agree": 25, "disagree": 1, "too_close_to_tell": 2}, "mean_difference": 0.0612, "mean_absolute_difference_as_percent_of_the_mean_size": 19.5, "mean_absolute_difference_in_changes_between_members_as_percent_of_their_mean_size": 20.3}, "DD-PBE0 against r²SCAN": {"on_each_member's_sign": {"agree": 7, "disagree": 0, "too_close_to_tell": 1}, "on_each_pair's_order": {"agree": 25, "disagree": 1, "too_close_to_tell": 2}, "mean_difference": 0.0688, "mean_absolute_difference_as_percent_of_the_mean_size": 22.0, "mean_absolute_difference_in_changes_between_members_as_percent_of_their_mean_size": 22.7}, "HISS against r²SCAN": {"on_each_member's_sign": {"agree": 6, "disagree": 0, "too_close_to_tell": 2}, "on_each_pair's_order": {"agree": 23, "disagree": 4, "too_close_to_tell": 1}, "mean_difference": 0.116, "mean_absolute_difference_as_percent_of_the_mean_size": 44.3, "mean_absolute_difference_in_changes_between_members_as_percent_of_their_mean_size": 43.0}, "HSE06, relaxed against r²SCAN": {"on_each_member's_sign": {"agree": 6, "disagree": 0, "too_close_to_tell": 1}, "on_each_pair's_order": {"agree": 20, "disagree": 0, "too_close_to_tell": 1}, "mean_difference": 0.07, "mean_absolute_difference_as_percent_of_the_mean_size": 19.8, "mean_absolute_difference_in_changes_between_members_as_percent_of_their_mean_size": 15.8}}}, {"quantity": "the formation energy at charge 0, in eV", "methods_and_checks": ["Plane-wave PAW DFT in our DFT code, in periodic amorphous cells of about 72 metal atoms that a learned potential quenched and r²SCAN relaxed. r²SCAN found the structures, and the hybrids are single points there. DD-PBE0 has 1/ε∞ of exact exchange, and HISS is a double range-separated hybrid. Each site is an O that was chosen beside its cell's widest void. \"HSE06, relaxed\" is no single point, but has each structure converged again in HSE06. At each charge DFT relaxed starting structures about the site. Where a first round of those gave a form of the wanted sort, with an even number of electrons, a learned potential proposed more. The lowest form of that sort was taken, which needn't be the lowest in the cell. Where hops were searched, it then settled, step by step, into any lower minimum that it reaches with its charge kept, either over less than 0.2 eV or, if that minimum is no hop away, by a way no higher than its lowest hop. The film wasn't annealed about it. The two added O stay bonded: as a molecule at 0, a superoxide at −1 and a peroxide at −2. Unlike other even forms, the molecule was relaxed with spin, as a triplet, and has to keep at least 1.4 of its spin of 2 on its own atoms. Two separate added O may lie lower, and so may the charge −4, as two oxide ions. The first starts lay within about 3.5 Å of the chosen O, and were followed wherever they relaxed to. No dispersion correction was added, which would lower a molecule's energy in the film. Its turning and rattling are treated as harmonic vibrations, which is crude in a wide void. A formation energy has the Fermi level at the same method's conduction edge, counts O from ½O₂ at rest, and has Kumagai and Oba's correction for a charge's images. A level (q/q′) is the Fermi level at which those charges' lowest forms tie. Unless they say otherwise, levels are counted from the same method's conduction edge in the perfect cell, with its atoms at rest, so a positive one is in the band. The valence edge is that cell's highest filled level, and a level under it means that the holes would rather be in the band. Two charges' forms may lie at different places, and what is calculated from both then includes the energy of that move. A site that has no such form, as one that traps nothing, has no value. At 30 sites of ten such defects in three compositions, r²SCAN's search was repeated with up to twice the starts and other random shakes. Of their 55 forms, 51 kept their energy within 0.05 eV. The other four differed by 0.3 to 0.5 eV (20 to 35% of r²SCAN's mean gap), two each way, so a search can miss a lower form. In cells four times as large, relaxed again in r²SCAN at the lower cutoff and with no new search, 55 formation energies moved by 0.13 eV, and 39 levels by 0.12 (root mean squares; both about 9% of that gap). Those of charged added O, of two holes and of two trapped electrons moved by up to 0.5. At the same structures, 16 r²SCAN levels differed in VASP by 0.04 eV, and 47 formation energies by 0.08 (root mean squares; 3 and 6% of that gap). From each method's conduction edge, 27 two-electron levels of added O, and of N, F or Cl in an O's place, lay on average 0.60 eV higher in r²SCAN than in the RPA with G₀W₀'s edge, and 0.42 higher in HSE06 (20 and 14% of G₀W₀'s gap). DD-PBE0's and HISS's differed from the RPA's by 2 and 4% of it (root mean squares). No energy or level of this defect in an amorphous film was compared with a measurement, so those and their trends with composition are unchecked. We found no sound measured energy of a peroxide of In, Ga or Zn. In crystals, the enthalpies of making Li₂O₂, SrO₂ and BaO₂ from their metals' oxides and O₂ were compared with measured ones, at 298 K and with r²SCAN's harmonic modes. HSE06's were too high by 0.29 eV for each added O (a root mean square; 49% of their size), which misses our bar of 0.2 eV, DD-PBE0's by 49%, HISS's by 41% and r²SCAN's by 27%. HSE06's changes between metals were off by 17% of the measured changes, within our bar of 50%. HSE06's gap of amorphous InGaZnO₄ is 21% under measured ones, and DD-PBE0's and HISS's are 8 to 9% over."], "members": [{"member": "cell 1, site 126", "r²SCAN": 0.78, "HSE06": 1.2, "DD-PBE0": 1.17, "HISS": 1.03, "HSE06, relaxed": 1.17}, {"member": "cell 2, site 89", "r²SCAN": 0.12, "HSE06": 0.46, "DD-PBE0": 0.44, "HISS": 0.37, "HSE06, relaxed": 0.45}, {"member": "cell 3, site 88", "r²SCAN": 0.85, "HSE06": 1.31, "DD-PBE0": 1.28, "HISS": 1.16, "HSE06, relaxed": 1.29}, {"member": "cell 4, site 107", "r²SCAN": 0.53, "HSE06": 1.01, "DD-PBE0": 0.99, "HISS": 0.93, "HSE06, relaxed": 1.0}, {"member": "cell 5, site 151", "r²SCAN": 1.06, "HSE06": 1.64, "DD-PBE0": 1.64, "HISS": 1.67, "HSE06, relaxed": 1.62}, {"member": "cell 6, site 107", "r²SCAN": 0.89, "HSE06": 1.37, "DD-PBE0": 1.35, "HISS": 1.29, "HSE06, relaxed": 1.36}, {"member": "cell 7, site 144", "r²SCAN": 1.24, "HSE06": 1.73, "DD-PBE0": 1.71, "HISS": 1.68}, {"member": "cell 8, site 127", "r²SCAN": 1.06, "HSE06": 1.51, "DD-PBE0": 1.48, "HISS": 1.4, "HSE06, relaxed": 1.49}], "agreement": {"margin": 0.05, "all methods": {"on_each_member's_sign": {"agree": 8, "disagree": 0}, "on_each_pair's_order": {"agree": 25, "disagree": 0, "too_close_to_tell": 3}}, "HSE06 against r²SCAN": {"on_each_member's_sign": {"agree": 8, "disagree": 0}, "on_each_pair's_order": {"agree": 26, "disagree": 0, "too_close_to_tell": 2}, "mean_difference": 0.462, "mean_absolute_difference_as_percent_of_the_mean_size": 56.7, "mean_absolute_difference_in_changes_between_members_as_percent_of_their_mean_size": 18.8}, "DD-PBE0 against r²SCAN": {"on_each_member's_sign": {"agree": 8, "disagree": 0}, "on_each_pair's_order": {"agree": 26, "disagree": 0, "too_close_to_tell": 2}, "mean_difference": 0.441, "mean_absolute_difference_as_percent_of_the_mean_size": 54.1, "mean_absolute_difference_in_changes_between_members_as_percent_of_their_mean_size": 20.8}, "HISS against r²SCAN": {"on_each_member's_sign": {"agree": 8, "disagree": 0}, "on_each_pair's_order": {"agree": 25, "disagree": 0, "too_close_to_tell": 3}, "mean_difference": 0.375, "mean_absolute_difference_as_percent_of_the_mean_size": 45.9, "mean_absolute_difference_in_changes_between_members_as_percent_of_their_mean_size": 33.4}, "HSE06, relaxed against r²SCAN": {"on_each_member's_sign": {"agree": 7, "disagree": 0}, "on_each_pair's_order": {"agree": 19, "disagree": 0, "too_close_to_tell": 2}, "mean_difference": 0.441, "mean_absolute_difference_as_percent_of_the_mean_size": 58.4, "mean_absolute_difference_in_changes_between_members_as_percent_of_their_mean_size": 22.3}}}, {"quantity": "the formation energy at charge −1, in eV", "methods_and_checks": ["Plane-wave PAW DFT in our DFT code, in periodic amorphous cells of about 72 metal atoms that a learned potential quenched and r²SCAN relaxed. r²SCAN found the structures, and the hybrids are single points there. DD-PBE0 has 1/ε∞ of exact exchange, and HISS is a double range-separated hybrid. Each site is an O that was chosen beside its cell's widest void. \"HSE06, relaxed\" is no single point, but has each structure converged again in HSE06. At each charge DFT relaxed starting structures about the site. Where a first round of those gave a form of the wanted sort, with an even number of electrons, a learned potential proposed more. The lowest form of that sort was taken, which needn't be the lowest in the cell. Where hops were searched, it then settled, step by step, into any lower minimum that it reaches with its charge kept, either over less than 0.2 eV or, if that minimum is no hop away, by a way no higher than its lowest hop. The film wasn't annealed about it. The two added O stay bonded: as a molecule at 0, a superoxide at −1 and a peroxide at −2. Unlike other even forms, the molecule was relaxed with spin, as a triplet, and has to keep at least 1.4 of its spin of 2 on its own atoms. Two separate added O may lie lower, and so may the charge −4, as two oxide ions. The first starts lay within about 3.5 Å of the chosen O, and were followed wherever they relaxed to. No dispersion correction was added, which would lower a molecule's energy in the film. Its turning and rattling are treated as harmonic vibrations, which is crude in a wide void. A formation energy has the Fermi level at the same method's conduction edge, counts O from ½O₂ at rest, and has Kumagai and Oba's correction for a charge's images. A level (q/q′) is the Fermi level at which those charges' lowest forms tie. Unless they say otherwise, levels are counted from the same method's conduction edge in the perfect cell, with its atoms at rest, so a positive one is in the band. The valence edge is that cell's highest filled level, and a level under it means that the holes would rather be in the band. Two charges' forms may lie at different places, and what is calculated from both then includes the energy of that move. A site that has no such form, as one that traps nothing, has no value. At 30 sites of ten such defects in three compositions, r²SCAN's search was repeated with up to twice the starts and other random shakes. Of their 55 forms, 51 kept their energy within 0.05 eV. The other four differed by 0.3 to 0.5 eV (20 to 35% of r²SCAN's mean gap), two each way, so a search can miss a lower form. In cells four times as large, relaxed again in r²SCAN at the lower cutoff and with no new search, 55 formation energies moved by 0.13 eV, and 39 levels by 0.12 (root mean squares; both about 9% of that gap). Those of charged added O, of two holes and of two trapped electrons moved by up to 0.5. At the same structures, 16 r²SCAN levels differed in VASP by 0.04 eV, and 47 formation energies by 0.08 (root mean squares; 3 and 6% of that gap). From each method's conduction edge, 27 two-electron levels of added O, and of N, F or Cl in an O's place, lay on average 0.60 eV higher in r²SCAN than in the RPA with G₀W₀'s edge, and 0.42 higher in HSE06 (20 and 14% of G₀W₀'s gap). DD-PBE0's and HISS's differed from the RPA's by 2 and 4% of it (root mean squares). No energy or level of this defect in an amorphous film was compared with a measurement, so those and their trends with composition are unchecked. We found no sound measured energy of a peroxide of In, Ga or Zn. In crystals, the enthalpies of making Li₂O₂, SrO₂ and BaO₂ from their metals' oxides and O₂ were compared with measured ones, at 298 K and with r²SCAN's harmonic modes. HSE06's were too high by 0.29 eV for each added O (a root mean square; 49% of their size), which misses our bar of 0.2 eV, DD-PBE0's by 49%, HISS's by 41% and r²SCAN's by 27%. HSE06's changes between metals were off by 17% of the measured changes, within our bar of 50%. HSE06's gap of amorphous InGaZnO₄ is 21% under measured ones, and DD-PBE0's and HISS's are 8 to 9% over."], "members": [{"member": "cell 1, site 126", "r²SCAN": 0.33, "HSE06": 0.55, "DD-PBE0": 0.15, "HISS": -0.03, "HSE06, relaxed": 0.46}, {"member": "cell 2, site 89", "r²SCAN": 0.42, "HSE06": 0.68, "DD-PBE0": 0.3, "HISS": 0.15, "HSE06, relaxed": 0.64}, {"member": "cell 3, site 88", "r²SCAN": 0.54, "HSE06": 0.73, "DD-PBE0": 0.32, "HISS": 0.03, "HSE06, relaxed": 0.68}, {"member": "cell 4, site 107", "r²SCAN": -0.13, "HSE06": 0.0, "DD-PBE0": -0.4, "HISS": -0.69, "HSE06, relaxed": -0.06}, {"member": "cell 5, site 151", "r²SCAN": 0.48, "HSE06": 0.72, "DD-PBE0": 0.32, "HISS": 0.1, "HSE06, relaxed": 0.67}, {"member": "cell 6, site 107", "r²SCAN": 0.51, "HSE06": 0.78, "DD-PBE0": 0.39, "HISS": 0.25, "HSE06, relaxed": 0.71}, {"member": "cell 7, site 144", "r²SCAN": 0.33, "HSE06": 0.62, "DD-PBE0": 0.23, "HISS": 0.08, "HSE06, relaxed": 0.58}, {"member": "cell 8, site 127", "r²SCAN": 0.57, "HSE06": 0.9, "DD-PBE0": 0.52, "HISS": 0.5, "HSE06, relaxed": 0.83}], "agreement": {"margin": 0.05, "all methods": {"on_each_member's_sign": {"agree": 5, "disagree": 0, "too_close_to_tell": 3}, "on_each_pair's_order": {"agree": 19, "disagree": 2, "too_close_to_tell": 7}}, "HSE06 against r²SCAN": {"on_each_member's_sign": {"agree": 7, "disagree": 0, "too_close_to_tell": 1}, "on_each_pair's_order": {"agree": 21, "disagree": 0, "too_close_to_tell": 7}, "mean_difference": 0.241, "mean_absolute_difference_as_percent_of_the_mean_size": 58.3, "mean_absolute_difference_in_changes_between_members_as_percent_of_their_mean_size": 31.6}, "DD-PBE0 against r²SCAN": {"on_each_member's_sign": {"agree": 8, "disagree": 0}, "on_each_pair's_order": {"agree": 21, "disagree": 0, "too_close_to_tell": 7}, "mean_difference": -0.152, "mean_absolute_difference_as_percent_of_the_mean_size": 36.9, "mean_absolute_difference_in_changes_between_members_as_percent_of_their_mean_size": 36.0}, "HISS against r²SCAN": {"on_each_member's_sign": {"agree": 6, "disagree": 0, "too_close_to_tell": 2}, "on_each_pair's_order": {"agree": 19, "disagree": 2, "too_close_to_tell": 7}, "mean_difference": -0.333, "mean_absolute_difference_as_percent_of_the_mean_size": 80.4, "mean_absolute_difference_in_changes_between_members_as_percent_of_their_mean_size": 79.1}, "HSE06, relaxed against r²SCAN": {"on_each_member's_sign": {"agree": 8, "disagree": 0}, "on_each_pair's_order": {"agree": 21, "disagree": 0, "too_close_to_tell": 7}, "mean_difference": 0.182, "mean_absolute_difference_as_percent_of_the_mean_size": 44.1, "mean_absolute_difference_in_changes_between_members_as_percent_of_their_mean_size": 33.3}}}, {"quantity": "the formation energy at charge −2, in eV", "methods_and_checks": ["Plane-wave PAW DFT in our DFT code, in periodic amorphous cells of about 72 metal atoms that a learned potential quenched and r²SCAN relaxed. r²SCAN found the structures, and the hybrids are single points there. DD-PBE0 has 1/ε∞ of exact exchange, and HISS is a double range-separated hybrid. Each site is an O that was chosen beside its cell's widest void. \"HSE06, relaxed\" is no single point, but has each structure converged again in HSE06. At each charge DFT relaxed starting structures about the site. Where a first round of those gave a form of the wanted sort, with an even number of electrons, a learned potential proposed more. The lowest form of that sort was taken, which needn't be the lowest in the cell. Where hops were searched, it then settled, step by step, into any lower minimum that it reaches with its charge kept, either over less than 0.2 eV or, if that minimum is no hop away, by a way no higher than its lowest hop. The film wasn't annealed about it. The two added O stay bonded: as a molecule at 0, a superoxide at −1 and a peroxide at −2. Unlike other even forms, the molecule was relaxed with spin, as a triplet, and has to keep at least 1.4 of its spin of 2 on its own atoms. Two separate added O may lie lower, and so may the charge −4, as two oxide ions. The first starts lay within about 3.5 Å of the chosen O, and were followed wherever they relaxed to. No dispersion correction was added, which would lower a molecule's energy in the film. Its turning and rattling are treated as harmonic vibrations, which is crude in a wide void. A formation energy has the Fermi level at the same method's conduction edge, counts O from ½O₂ at rest, and has Kumagai and Oba's correction for a charge's images. A level (q/q′) is the Fermi level at which those charges' lowest forms tie. Unless they say otherwise, levels are counted from the same method's conduction edge in the perfect cell, with its atoms at rest, so a positive one is in the band. The valence edge is that cell's highest filled level, and a level under it means that the holes would rather be in the band. Two charges' forms may lie at different places, and what is calculated from both then includes the energy of that move. A site that has no such form, as one that traps nothing, has no value. At 30 sites of ten such defects in three compositions, r²SCAN's search was repeated with up to twice the starts and other random shakes. Of their 55 forms, 51 kept their energy within 0.05 eV. The other four differed by 0.3 to 0.5 eV (20 to 35% of r²SCAN's mean gap), two each way, so a search can miss a lower form. In cells four times as large, relaxed again in r²SCAN at the lower cutoff and with no new search, 55 formation energies moved by 0.13 eV, and 39 levels by 0.12 (root mean squares; both about 9% of that gap). Those of charged added O, of two holes and of two trapped electrons moved by up to 0.5. At the same structures, 16 r²SCAN levels differed in VASP by 0.04 eV, and 47 formation energies by 0.08 (root mean squares; 3 and 6% of that gap). From each method's conduction edge, 27 two-electron levels of added O, and of N, F or Cl in an O's place, lay on average 0.60 eV higher in r²SCAN than in the RPA with G₀W₀'s edge, and 0.42 higher in HSE06 (20 and 14% of G₀W₀'s gap). DD-PBE0's and HISS's differed from the RPA's by 2 and 4% of it (root mean squares). No energy or level of this defect in an amorphous film was compared with a measurement, so those and their trends with composition are unchecked. We found no sound measured energy of a peroxide of In, Ga or Zn. In crystals, the enthalpies of making Li₂O₂, SrO₂ and BaO₂ from their metals' oxides and O₂ were compared with measured ones, at 298 K and with r²SCAN's harmonic modes. HSE06's were too high by 0.29 eV for each added O (a root mean square; 49% of their size), which misses our bar of 0.2 eV, DD-PBE0's by 49%, HISS's by 41% and r²SCAN's by 27%. HSE06's changes between metals were off by 17% of the measured changes, within our bar of 50%. HSE06's gap of amorphous InGaZnO₄ is 21% under measured ones, and DD-PBE0's and HISS's are 8 to 9% over."], "members": [{"member": "cell 1, site 126", "r²SCAN": 0.24, "HSE06": 0.26, "DD-PBE0": -0.51, "HISS": -0.8, "HSE06, relaxed": 0.15}, {"member": "cell 2, site 89", "r²SCAN": 0.17, "HSE06": 0.39, "DD-PBE0": -0.36, "HISS": -0.45, "HSE06, relaxed": 0.32}, {"member": "cell 3, site 88", "r²SCAN": 0.19, "HSE06": 0.23, "DD-PBE0": -0.55, "HISS": -0.93, "HSE06, relaxed": 0.11}, {"member": "cell 4, site 107", "r²SCAN": -0.11, "HSE06": -0.14, "DD-PBE0": -0.91, "HISS": -1.27, "HSE06, relaxed": -0.27}, {"member": "cell 5, site 151", "r²SCAN": 0.05, "HSE06": 0.07, "DD-PBE0": -0.71, "HISS": -1.09, "HSE06, relaxed": -0.01}, {"member": "cell 6, site 107", "r²SCAN": 0.7, "HSE06": 0.85, "DD-PBE0": 0.1, "HISS": -0.03, "HSE06, relaxed": 0.69}, {"member": "cell 7, site 144", "r²SCAN": 0.08, "HSE06": 0.18, "DD-PBE0": -0.58, "HISS": -0.83, "HSE06, relaxed": 0.1}, {"member": "cell 8, site 127", "r²SCAN": 0.3, "HSE06": 0.48, "DD-PBE0": -0.27, "HISS": -0.36, "HSE06, relaxed": 0.39}], "agreement": {"margin": 0.05, "all methods": {"on_each_member's_sign": {"agree": 1, "disagree": 6, "too_close_to_tell": 1}, "on_each_pair's_order": {"agree": 22, "disagree": 2, "too_close_to_tell": 4}}, "HSE06 against r²SCAN": {"on_each_member's_sign": {"agree": 7, "disagree": 0, "too_close_to_tell": 1}, "on_each_pair's_order": {"agree": 23, "disagree": 1, "too_close_to_tell": 4}, "mean_difference": 0.0875, "mean_absolute_difference_as_percent_of_the_mean_size": 41.3, "mean_absolute_difference_in_changes_between_members_as_percent_of_their_mean_size": 40.4}, "DD-PBE0 against r²SCAN": {"on_each_member's_sign": {"agree": 2, "disagree": 5, "too_close_to_tell": 1}, "on_each_pair's_order": {"agree": 23, "disagree": 1, "too_close_to_tell": 4}, "mean_difference": -0.676, "mean_absolute_difference_as_percent_of_the_mean_size": 294.0, "mean_absolute_difference_in_changes_between_members_as_percent_of_their_mean_size": 45.4}, "HISS against r²SCAN": {"on_each_member's_sign": {"agree": 1, "disagree": 5, "too_close_to_tell": 2}, "on_each_pair's_order": {"agree": 22, "disagree": 2, "too_close_to_tell": 4}, "mean_difference": -0.922, "mean_absolute_difference_as_percent_of_the_mean_size": 401.1, "mean_absolute_difference_in_changes_between_members_as_percent_of_their_mean_size": 100.8}, "HSE06, relaxed against r²SCAN": {"on_each_member's_sign": {"agree": 7, "disagree": 0, "too_close_to_tell": 1}, "on_each_pair's_order": {"agree": 22, "disagree": 1, "too_close_to_tell": 5}, "mean_difference": -0.0175, "mean_absolute_difference_as_percent_of_the_mean_size": 35.9, "mean_absolute_difference_in_changes_between_members_as_percent_of_their_mean_size": 46.1}}}]}